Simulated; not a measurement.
{"formula": "Ce4US10", "space_group": "I4/m", "property": "magnetic ground state among collinear orders", "method": {"name": "r²SCAN", "program": "dft", "known_error": "On compounds of Ce, Yb and the actinides in our tests, it told rightly whether a magnet has a net moment or is an antiferromagnet in 29 of 41, and gave moments to 30 of 43 that have no magnetic order. Its competing phases and elements may have used any of our builds. Put on one zero, their energies agreed within 0.13 meV per atom in nine of ten, but about one magnetic run in fifty ended in another state."}, "notes": ["The moments are spins alone, and a site's is that within a sphere whose radius is about 0.4 of its atom's shortest bond.", "A label such as S2 counts that element's sites, in the structure's order.", "The values with spin–orbit coupling rest on a further run, with no atom moved and the spins started along c. All the others leave it out. A small change in an actinide's spin doesn't show that the coupling matters little.", "r²SCAN leaves the 4f electron of trivalent Ce at the Fermi level, which can make an insulator a metal. A partly filled 4f shell has several states in r²SCAN, and a calculation can end in one that is up to 0.1 eV per atom above the lowest.", "A partly filled 5f shell has several states in r²SCAN, and a calculation can end in one that is up to 0.1 eV per atom above the lowest, with another gap and another ranking of the magnetic orders.", "The moments on uranium are the spins alone, without the orbital moment, which opposes the spin and is usually as large or larger. The real moments on uranium, and their order, may be quite different, or they may vanish.", "r²SCAN puts the filled 5f levels of uranium too high and the empty ones too low, so the real gap may be much wider than r²SCAN's."], "caution": "Some of these results are doubtful; see the notes after them.", "values": {"magnetic_order": "ferromagnetic", "kind_of_order_is_decided_in_this_method": false, "net_moment_μB_per_formula_unit": 2.0, "magnetisation_T": 0.066, "site_moments_μB": {"Ce": [0.13, 0.1], "U": 1.77, "S2": -0.04}, "with_spin_orbit": {"sizes_of_spin_moments_μB": {"U": 1.57}, "net_spin_moment_μB_per_formula_unit": 1.82}, "without_it_on_the_same_k_points": {"sizes_of_spin_moments_μB": {"U": 1.77}, "net_spin_moment_μB_per_formula_unit": 2.0}, "list_of_orders_from_another_structure_or_filling": [{"order": "spins opposed in all of the U–U pairs at 6.54 Å and half at 8.02 Å", "energy_meV_per_magnetic_atom": -48}, {"order": "spins opposed in none of the U–U pairs at 6.54 Å and half at 8.02 Å", "energy_meV_per_magnetic_atom": -47}, {"order": "parallel spins", "energy_meV_per_magnetic_atom": 0}, {"order": "spins opposed in none of the U–U pairs at 6.54 Å and all at 8.02 Å", "energy_meV_per_magnetic_atom": 6.8}]}, "structure": {"cell": {"a": 10.352, "c": 6.548}, "sites": [["Ce", "8h", 0.2002, 0.4002, 0], ["U", "2a", 0, 0, 0], ["S", "4d", 0, 0.5, 0.25], ["S", "16i", 0.0995, 0.198, 0.2478]], "relaxed_in": "r²SCAN", "starting_structure": "a calculated one from the Alexandria database"}, "ground_state": {"method": "r²SCAN", "program": "dft", "energy_above_hull_meV_per_atom": 39}, "notes_on_the_results": {"notes": ["Opposed spins lay about as low or lower in the rougher runs, and that order may not have been relaxed in the structure by which parallel spins then gained, so the kind of order isn't decided.", "By their coarse meshes of k-points, the list's energies can be several meV off.", "This is the lowest state found from seven collinear starts. The list's distances and energies, per U, are from rougher runs with fewer k-points, on the structure to which parallel spins first relaxed. With the two compared states relaxed and with the full k-points, the best other state lies 8.4 meV per U higher. The list leaves out the state without moments, which lies at +805.", "Parallel spins gain 53 meV per U on leaving the crystal's symmetry, under which the electrons share a degenerate level's orbitals equally. That comes from filling some of those orbitals rather than others, together with the distortion, and mostly from the filling if the atoms hardly move.", "Spin–orbit coupling, which the search of orders leaves out, splits an f shell's levels by itself, so the real crystal may gain nothing by distorting.", "The list is from before parallel spins gained 53 meV per U, so its differences hold much of that gain, and aren't couplings of the spins.", "Its Ce comes out tetravalent, with no moment, which is doubtful in a compound without N, O, F or Cl: in our tests Ce was trivalent in all 30 such compounds that had a gap and a measured structure, though most of their formulas ask for that. So the real crystal, if it exists, may have moments on Ce, and then a narrower gap or none, whatever the method's usual error."]}}